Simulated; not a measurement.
{"formula": "CaCu10In", "space_group": "Pmmm", "property": "optical response and colour of a metal", "method": {"name": "r²SCAN", "program": "dft", "known_error": "In our tests on 21 metals, its reflectance near 633 nm missed the measured one by 4 percentage points in the median, but by 19 to 28 in copper, TiN and AuAl₂, and in an earlier test by 38 in VN."}, "notes": ["The spectrum is that of independent particles, without local fields or spin–orbit coupling. The free electrons' damping isn't calculated, but taken as 0.1 eV. The transitions between bands are smeared by 0.1 eV, and their lifetimes, which would smooth peaks and dips, are left out.", "A reflectance is a flat surface's at normal incidence, and the colour is that of its mirror reflection in daylight. They and ε are means over polarisations. The film is free-standing and has that mean ε, and the sunlight is AM1.5G. The sphere is far smaller than the wavelength, and a value for a range is a mean over photon energy.", "r²SCAN puts the filled d bands of Cu too high, so any transitions from them begin too low, in a true metal by some tenths of an eV.", "The lowest plasmon is taken as the first energy at which ε₁ rises through zero with an ε₂ under 2, or under 5 if that zero is sharp. The strongest peak of energy loss can lie far higher. Over 8 eV ε₁ often grazes zero, so the plasmon can be many eV wide, and another zero could have counted. Its energy hasn't been tested against measurement."], "values": {"unscreened_plasma_energy_of_free_electrons_eV": 5.86, "least_unscreened_plasma_energy_over_polarisations_eV": 5.46, "polarisation_of_plasmon_and_onset": "along a", "lowest_plasmon_eV": 9.89, "interband_onset_eV": null, "reflectance_percent": {"450 nm": 60, "550 nm": 66, "633 nm": 72, "650 nm": 73}, "permittivity_at_633_nm": {"ε1": -13, "ε2": 12}, "interband_ε2": {"0.5 eV": 92, "0.75 eV": 57, "1 eV": 34, "1.25 eV": 28, "1.5 eV": 17, "2 eV": 11, "3 eV": 7.8, "5 eV": 4.4}, "plasmonic_quality_−ε1/ε2_at_633_nm": 1.1, "colour_CIELAB": {"L*": 85, "a*": 2, "b*": 6, "C*": 6}, "sunlight_absorbed_by_an_opaque_piece_percent": 25, "daylight_through_a_10_nm_film_percent": 33, "width_of_hyperbolic_range_eV": 0.0, "absorption_of_a_small_sphere_in_water_um2_per_um3": {"400 to 700 nm": 23, "700 to 1350 nm": 2.9}, "mean_interband_ε2_from_800_to_2500_nm": 42}, "structure": {"cell": {"a": 4.055, "b": 4.923, "c": 8.576}, "sites": [["Ca", "1a", 0, 0, 0], ["Cu", "1d", 0.5, 0, 0.5], ["Cu", "1f", 0.5, 0.5, 0], ["Cu", "2q", 0, 0, 0.3432], ["Cu", "2r", 0, 0.5, 0.1802], ["Cu", "4v", 0.5, 0.2497, 0.2522], ["In", "1g", 0, 0.5, 0.5]], "relaxed_in": "r²SCAN", "starting_structure": "a calculated one from the Alexandria database"}, "ground_state": {"method": "r²SCAN", "program": "dft", "energy_above_hull_meV_per_atom": 70, "magnetic_order": "none"}, "notes_on_the_results": {"notes": ["The free electrons' plasma energy is 5.86 eV (6.4 along a, 5.7 along b and 5.5 along c). The plasmon is given for light polarised along a, where the crystal conducts best. That polarisation's ε₁ first rises through zero at 8.42 eV, but with an ε₂ of 2.1 that is too damped to count as a plasmon. With such a loss a zero counts only if its width is under a fifth of its energy, and this one's width is more than that energy. The lowest zero that is sharp, or has little loss, is the plasmon at 9.89 eV.", "For light polarised along a, the ε₂ of the transitions between bands is already over 1 at 0.3 eV, the lowest energy that is looked at, so no onset is given. A clear window, in which it stays under 1 just above the plasmon, is looked for only where the plasmon lies under 5 eV.", "At 633 nm, depending on the polarisation, it reflects 75% along a, 68% along b and 73% along c, a contrast of 8 points by the unrounded values.", "The absorption of a small sphere of it in water has no strong, clear peak between 0.5 and 5 eV, but rises to 106 μm² per μm³ by 5 eV. The sphere's plasmon needs ε₁ near −3.5 and a small ε₂."]}, "run_times": {"this_property": ["r²SCAN single point with independent-particle optics (12 atoms, 336 k-points, 168-point k-mesh for the optics, 168 bands, k·p interpolation between the k-points): 3.5 min on 4 vCPUs (Intel Xeon)."]}}